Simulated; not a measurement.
{"formula": "La2MgNiO6", "space_group": "R-3", "property": "point defect", "of": {"defect": "Ca on La's site"}, "method": {"name": "HSE06 supercell at one k-point, with the atoms held where r²SCAN left them after a search in PBEsol, and corrected for its size", "program": "VASP 6.6.1, with our DFT code for the band gap and the permittivities, and pydefect 0.10.1 for the correction", "known_error": "Only two deep acceptors' levels were checked, which were 0.06 and 0.13 eV deeper than measured; it binds localised holes less deeply than our study in r²SCAN, by up to 2 eV in the widest gaps."}, "notes": ["Charges from +1 to −1 were calculated, in a supercell of 80 atoms whose images lie 10.8 Å apart. There, at one mean-value k-point, away from Γ, VASP relaxed ten defect structures with PBEsol, and then, with r²SCAN, the best at each charge that the defect held. A relaxation stops, often at its first step in the second functional, once it is predicted to gain under 4 meV more in the first or 8 meV in the second, and that gain is counted. One that runs out of steps may have up to 50 meV left. The size correction (after Kumagai and Oba) uses a static permittivity of 22 to 27 by axis.", "In such a compound of Ni, HSE06's gap may be too wide as well as too narrow, and the levels' depths err with it.", "The remaining notes are on the crystal's structure and ground state.", "The gap in r²SCAN is typically 20 to 30% too narrow, by our tests."], "caution": "Some of these results are doubtful; see the notes after them.", "values": {"host_band_gap_eV": 2.67, "stable_charges": [1, -1], "transition_levels": [{"charges": "+1/-1", "above_valence_band_eV": 0.48, "below_conduction_band_eV": 2.2}]}, "structure": {"cell": {"a": 5.474, "c": 13.174}, "sites": [["La", "6c", 0, 0, 0.2508], ["Mg", "3a", 0, 0, 0], ["Ni", "3b", 0, 0, 0.5], ["O", "18f", 0.0152, 0.4572, 0.2475]], "relaxed_in": "r²SCAN", "starting_structure": "a calculated one from the Materials Project"}, "ground_state": {"method": "r²SCAN", "program": "our DFT code", "energy_above_hull_meV_per_atom": 0, "magnetic_order": "none"}, "notes_on_the_results": {"notes": ["VASP then ran HSE06 on three of the defect's structures and on the perfect cell, with the atoms held. Those are the states that were stable in r²SCAN or might become so, and the hybrid hasn't tested any other charge. The valence-band top is the perfect cell's highest level, moved by r²SCAN's step from its k-point to the true top, and the gap of 2.7 eV is HSE06's by our DFT code.", "As the Fermi level rises through the gap, the defect's charge goes from +1 to −1. (+1/−1) lies 0.48 eV above the valence-band top and 2.20 eV below the conduction-band bottom. It takes more than one electron at once (negative U), and there the charge 0 lies 0.21 eV higher.", "Counting from the valence-band top, the study from r²SCAN's energies, in the same gap, has (+1/0) at 0.35 eV; (0/−1) at 0.38 eV. That study's energy at a charge of 0 isn't plain r²SCAN's, whose self-interaction tends to spread a carrier. The trapped hole's energy is taken from its orbital, as calculated in the same structure without that carrier.", "At a charge of −1, it has 9 O at 2.40 to 2.88 Å, where La had 9 O at 2.46 to 2.74 Å. At a charge of +1, it has 9 O at 2.27 to 2.86 Å, where La had 9 O at 2.46 to 2.74 Å (of which 1 O is now 3.21 Å away), and lies 0.4 Å off the site, and one O atom has moved 1.2 Å off its site, and two O have formed a bond of 1.51 Å.", "At a charge of +1, HSE06 leaves a force of 1.1 eV/Å, net of any in the perfect cell, on an atom, so that state might gain up to some tenths of an eV by relaxing. With self-interaction taken out, the study in r²SCAN traps a hole 0.38 eV from the valence-band top, at a charge of 0. Methods can differ by half an eV or more on such a carrier, even on one structure.", "This Ca has no valence electron left to give once the defect's charge is −1, so at +1 the further holes are on the host's atoms. Only the nearest neighbours are listed, so longer bonds may be left out. The host's Ni may turn high-spin beside a defect, which wasn't sought, so lower states may have been missed."]}, "run_times": {"this_property": ["Our DFT code, r²SCAN single point (10 atoms, 98 k-points): 15 s on 4 vCPUs (Intel Xeon).", "Our DFT code, HSE06 single point with band energies (10 atoms, 98 k-points, bands at 1 k-point): 42 s on 16 vCPUs (Intel Xeon).", "Our DFT code, r²SCAN single point with band energies (10 atoms, 162 k-points, bands at 4 k-points): 8 s on 4 vCPUs (Intel Xeon).", "Our DFT code, r²SCAN DFPT Γ-point phonons, permittivity and Born charges with their ground state (10 atoms, 5×5×5 k-mesh, further k-points of its own for the field's response): 14 s on 16 vCPUs (AMD EPYC).", "pydefect, finite-size charge corrections, 20 runs: 2 to 4 s each on 4 vCPUs, summing to 52 s.", "Its runs, timed or not, include those on the perfect crystal, and the semilocal search for the defect's structures."]}}